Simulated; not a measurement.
{"formula": "LiAgBaF6", "space_group": "P312", "property": "orbital make-up of the electronic states", "method": {"name": "r²SCAN, with Löwdin's projections of the states", "program": "our DFT code", "known_error": "In our tests on 61 crystals, our DFT code and VASP agreed within 0.05 eV on a centre and 1 point on a share nine times in ten, but another choice of orbitals often changes a share by 10 to 60% of itself, and typically moves a centre by 0.1 eV, or by 0.3 for an early metal's d and 0.7 for a metal's p."}, "notes": ["Our DFT code projects the states on free atoms' orbitals, made orthogonal by Löwdin's method, and our own script averages over energy, so counts and shares are approximate.", "A shell's centre is the mean energy of the middle 80% of its filled states, over all its element's atoms, and its marks are the means around their 10% and 90% points. Its count includes its share of the bonds, so a formally empty shell has one too.", "What a shell has below the lowest energy that is counted, as in the 2s bands of N, O and F, is left out, so its count can be short.", "Energies are from the valence-band top, and states are counted down to −12 eV, or −17 for Ba 5p. A shell may have gaps between its marks, so its centre is a mean and needn't be a level. Weight in a distant band can pull a mark far out, and the centre too.", "The shares of the highest filled and the lowest empty state are means over any states that are degenerate with them. Those within 0.3 eV can differ, since a flatter band nearby can outweigh that state.", "The rest of the states lies in shells that aren't named, such as most elements' outer s, or in no orbital, as between the atoms. Most metals' empty p shells aren't projected on, so their neighbours' counts and shares take in part of that weight.", "The empty d shell of Ba is projected on for the shares, and not for the counts.", "The d shell of Ba is wide enough to take in part of the neighbours' states, so its weight in the filled states can be too high.", "These states are calculated without spin–orbit coupling, which would split Ba 5p.", "The remaining notes are on the crystal's structure and ground state.", "r²SCAN can choose the wrong magnetic order, or give one to a crystal that really has none."], "caution": "The crystal's structure or ground state is in some doubt; see the notes after the results.", "values": {"filled_shells": {"Ag 4d": {"electrons_per_atom": 8.9, "centre_eV": -3.48, "lower_mark_eV": -5.3, "upper_mark_eV": -0.7}, "Ba 5p": {"electrons_per_atom": 5.9, "centre_eV": -9.41, "lower_mark_eV": -9.5, "upper_mark_eV": -8.1}, "F 2p": {"electrons_per_atom": 5.7, "centre_eV": -2.27, "lower_mark_eV": -4.2, "upper_mark_eV": -1.1}}, "shares_within_0.3_eV_of_the_valence_band_top_percent": {"F 2p": 61, "Ag 4d": 36, "Ba 5d": 1, "the rest": 2}, "shares_within_0.3_eV_of_the_conduction_band_bottom_percent": {"F 2p": 49, "Ag 4d": 48, "Ba 5d": 1, "the rest": 3}, "shares_of_the_highest_filled_state_percent": {"F 2p": 62, "Ag 4d": 35, "the rest": 2}, "shares_of_the_lowest_empty_state_percent": {"Ag 4d": 48, "F 2p": 48, "Ba 5d": 1, "the rest": 3}}, "structure": {"cell": {"a": 5.381, "c": 5.642}, "sites": [["Li", "1a", 0, 0, 0], ["Ag", "1c", "1/3", "2/3", 0], ["Ba", "1f", "2/3", "1/3", 0.5], ["F", "6l", 0.037, 0.3285, 0.206]], "relaxed_in": "r²SCAN", "starting_structure": "a calculated one from the Alexandria database"}, "ground_state": {"method": "r²SCAN", "program": "our DFT code", "energy_above_hull_meV_per_atom": 50, "magnetic_order": "antiferromagnetic"}, "notes_on_the_results": {"notes": ["The highest energy at which Ba 5p holds most of the states is −9.31 eV, and the next band begins 3.60 eV above that.", "The remaining notes are on the crystal's structure and ground state.", "Without a U, the gap in r²SCAN of a compound with moments on an open d shell can be several times too narrow."]}, "run_times": {"this_property": ["Our DFT code, r²SCAN single point with density of states, 2 runs (18 atoms, 75 k-points, 660-point k-mesh for the density of states, spin-polarised): 1.8 to 1.9 min each on 16 vCPUs (Intel Xeon).", "Of these, the runs added for the analysis of the shells (methods run: r²SCAN) used 30 vCPU-minutes.", "Of these, the runs added for the analysis of the band edges (methods run: r²SCAN) used 29 vCPU-minutes.", "A calculation may also rest on runs that weren't added for it."]}}